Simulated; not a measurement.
{"material": "amorphous Hf₃₃La₃₀Al₂₉Si₈ oxide", "family": "amorphous high-κ oxides", "design": {"base": "Hf", "second": "Al", "second_percent": 29, "third": "Si", "third_percent": 8, "fourth": "La", "fourth_percent": 30, "nitrogen": 0}, "nominal_atomic_percent": {"Al": 10.72, "Hf": 12.2, "La": 11.09, "O": 63.03, "Si": 2.96}, "method": "One cell of this glass, which learned potentials quenched from the melt and DFT then relaxed. One cell's values scatter about the glass's. Springs kept the hot anions from pairing. So fast a quench leaves more disorder than a real glass has, and the composition may really crystallise or unmix. VASP then calculated the cells in r²SCAN+rVV10 at one k-point, without spin. A learned potential proposes how the ions follow a strain or a field, and directions in which it slides are pinned. That can leave one cell's modulus a fifth too high. The moduli are Voigt's averages, an upper bound. Neighbours are counted within 1.32 times the cation's usual distance to its three nearest anions, and their means are over the cations. The mean bond length averages each kind of bond's median. The formation energy is from the elements' crystals and molecules, with no correction. The electrons' responses are plain r²SCAN's. The spectrum is of independent electrons on a finer mesh, with the empty bands raised by HSE06's shift. Tauc's line is fitted where α is 30,000 to 200,000 per cm, and no gap is given where it ends well below the cells' lowest transitions. The index is at 633 nm, from ε∞ in a finite field, with that spectrum's dispersion.", "check_against_measurements": {"summary": "Against measurements on dense films and bulk glasses of oxides and oxynitrides, this method's mean error, and its root-mean-square error in a change, were: density 1% low and 5% (45 cases); Young's modulus 18% low and 21% (29 cases); index 1% high and 3% (34 cases); dielectric constant κ 3% low and 37% (76 cases); Tauc gap 13% low and 23% (31 cases, and 1 with no value). Over amorphous materials of all sorts, they were 1% high and 2% for 50 bond lengths, and 1% high and 13% for 53 coordination numbers. No formation energy or thermal conductivity was compared.", "properties": {"density": {"bar": "met", "least_change_taken_as_resolved": "12%"}, "Young's modulus": {"bar": "missed, with an error in a change of 21% (23% among films), against a bar of 11% and 64% for predicting no change", "least_change_taken_as_resolved": "26%"}, "refractive index": {"bar": "missed, with an error in a change of 4.1% among films, against a bar of 3.5% and 19% for predicting no change", "least_change_taken_as_resolved": "7%"}, "dielectric constant κ": {"bar": "missed, with an error in a change of 37% (45% among films), against a bar of 15% and 90% for predicting no change", "least_change_taken_as_resolved": "57%"}, "Tauc gap": {"bar": "missed, with an error in a change of 23%, against a bar of 9% and 39% for predicting no change", "least_change_taken_as_resolved": "26%"}, "mean bond length": {"bar": "missed, with an error in a change of 2.7% among films, against a bar of 2% and 22% for predicting no change", "least_change_taken_as_resolved": "4%"}, "mean coordination number": {"bar": "missed, with an error in a change of 13% (15% among films), against a bar of 10% and 69% for predicting no change", "least_change_taken_as_resolved": "17%"}}}, "known_limit": "In the comparison with measurements, five of nine films with much La or Zr had a calculated κ of 1.6 to 1.8 times the measured one, though two of LaLuO₃ had a third too little. So a rise in κ that comes from adding either may not be real.", "atoms_in_the_cell": {"Al": 11, "Hf": 12, "La": 11, "O": 63, "Si": 3}, "density_g_per_cm3": 5.992, "youngs_modulus_gpa": 95.014, "mean_coordination": 5.622, "mean_bond_length_angstrom": 2.152, "formation_energy_ev_per_atom": -3.521, "bulk_modulus_gpa": 85.51, "shear_modulus_gpa": 36.132, "failures": [], "structure_from_the_learned_potential": {"cubic_cell_side_angstrom": 11.284, "positions_angstrom": {"Al": [[11.239, 4.798, 7.902], [4.206, 5.995, 8.437], [4.16, 7.573, 10.81], [1.962, 11.224, 5.37], [9.542, 6.48, 0.906], [6.568, 7.63, 7.227], [0.39, 4.637, 4.739], [7.153, 7.984, 4.488], [1.818, 2.789, 6.553], [10.016, 6.982, 3.672], [4.015, 1.339, 7.385]], "Hf": [[9.741, 10.083, 5.471], [3.893, 9.283, 7.782], [10.575, 10.412, 8.919], [4.228, 3.653, 10.923], [5.31, 3.782, 2.799], [6.829, 6.963, 1.871], [6.483, 3.095, 8.714], [11.143, 4.083, 10.679], [10.8, 1.524, 4.294], [9.812, 0.612, 0.381], [9.187, 2.223, 7.44], [7.897, 3.258, 0.917]], "La": [[1.918, 2.334, 1.957], [2.083, 6.16, 2.104], [2.454, 0.3, 10.087], [7.394, 6.186, 10.013], [7.454, 10.801, 2.68], [7.917, 4.569, 4.951], [3.988, 9.672, 2.092], [1.381, 7.465, 9.661], [0.505, 9.898, 2.423], [6.519, 11.201, 10.195], [1.531, 7.81, 5.515]], "O": [[0.039, 0.533, 10.25], [9.882, 2.758, 0.345], [4.073, 2.166, 3.257], [5.087, 2.727, 7.143], [0.689, 4.174, 6.457], [4.318, 11.228, 8.37], [8.266, 7.614, 0.498], [5.705, 5.705, 2.875], [1.57, 5.848, 4.32], [3.777, 0.788, 5.715], [4.048, 9.019, 9.811], [9.976, 0.247, 7.234], [5.58, 3.933, 4.894], [10.353, 3.406, 8.576], [8.254, 5.27, 1.348], [5.14, 4.571, 9.329], [5.687, 6.973, 8.579], [7.615, 1.435, 8.46], [10.625, 6.421, 7.608], [9.574, 2.69, 5.519], [2.842, 7.896, 0.678], [9.146, 0.341, 4.279], [3.403, 6.149, 10.059], [5.236, 2.009, 9.988], [3.611, 4.285, 1.593], [6.208, 8.499, 3.059], [1.022, 5.02, 9.249], [6.868, 6.806, 5.729], [0.916, 4.427, 0.959], [2.482, 1.978, 7.95], [10.598, 8.428, 4.453], [2.619, 2.499, 10.993], [2.681, 0.04, 3.694], [5.842, 10.404, 0.87], [2.916, 7.414, 7.759], [10.159, 5.518, 4.623], [5.612, 9.046, 6.921], [0.449, 3.253, 3.7], [5.835, 3.386, 0.84], [7.863, 1.158, 0.789], [10.112, 5.745, 10.714], [9.637, 10.312, 1.565], [8.274, 7.013, 3.47], [1.066, 1.469, 5.697], [2.185, 8.405, 3.397], [11.197, 1.027, 2.307], [3.085, 3.406, 5.555], [5.648, 7.056, 0.25], [1.247, 9.765, 9.007], [7.648, 3.86, 10.21], [10.27, 8.978, 7.136], [7.959, 9.409, 5.015], [7.32, 3.208, 2.921], [5.333, 11.178, 3.668], [7.785, 3.789, 7.24], [0.301, 10.745, 4.691], [8.185, 7.528, 8.051], [10.772, 6.961, 2.06], [8.97, 10.82, 10.096], [2.496, 9.832, 6.321], [4.31, 5.283, 6.859], [2.3, 10.981, 1.035], [10.302, 8.327, 9.481]], "Si": [[4.501, 3.913, 6.087], [4.104, 0.796, 4.113], [9.786, 7.728, 8.06]]}}, "structure_relaxed_by_dft": {"cubic_cell_side_angstrom": 11.192, "positions_angstrom": {"Al": [[11.13, 4.694, 7.901], [4.12, 5.973, 8.35], [4.118, 7.516, 10.743], [1.916, 11.133, 5.379], [9.627, 6.363, 0.771], [6.469, 7.619, 7.085], [0.375, 4.587, 4.722], [7.051, 7.914, 4.4], [1.771, 2.772, 6.536], [9.954, 6.924, 3.589], [3.995, 1.345, 7.371]], "Hf": [[9.622, 9.981, 5.456], [3.833, 9.195, 7.795], [10.517, 10.305, 8.857], [4.093, 3.762, 10.765], [5.312, 3.746, 2.695], [6.89, 6.901, 1.784], [6.391, 3.055, 8.64], [0.232, 3.856, 10.648], [10.693, 1.486, 4.285], [9.744, 0.621, 0.378], [9.079, 2.179, 7.397], [7.892, 3.259, 0.825]], "La": [[1.934, 2.275, 2.033], [2.126, 6.128, 2.185], [2.429, 0.376, 10.014], [7.303, 6.123, 9.83], [7.367, 10.805, 2.669], [7.831, 4.526, 4.879], [3.952, 9.611, 2.075], [1.242, 7.262, 9.694], [0.452, 9.763, 2.416], [6.431, 11.025, 10.07], [1.46, 7.772, 5.55]], "O": [[0.044, 0.563, 10.144], [9.886, 2.749, 0.304], [4.133, 2.104, 3.211], [5.034, 2.733, 7.055], [0.632, 4.124, 6.42], [4.306, 11.138, 8.339], [8.292, 7.458, 0.345], [5.771, 5.655, 2.819], [1.553, 5.812, 4.361], [3.728, 0.78, 5.721], [4.158, 9.003, 9.812], [9.832, 0.186, 7.175], [5.501, 3.922, 4.802], [10.299, 3.269, 8.538], [8.343, 5.205, 1.315], [5.161, 4.61, 9.211], [5.588, 6.993, 8.462], [7.479, 1.376, 8.398], [10.499, 6.301, 7.608], [9.461, 2.654, 5.484], [2.755, 7.85, 0.654], [9.034, 0.316, 4.252], [3.402, 6.013, 10.064], [4.968, 2.067, 9.889], [3.575, 4.215, 1.578], [6.201, 8.457, 2.927], [1.181, 4.871, 9.097], [6.726, 6.722, 5.622], [0.884, 4.444, 1.173], [2.47, 1.996, 7.933], [10.498, 8.371, 4.385], [2.238, 2.747, 10.819], [2.613, 0.093, 3.7], [5.758, 10.436, 0.884], [2.845, 7.335, 7.807], [10.066, 5.462, 4.543], [5.476, 9.007, 6.784], [0.478, 3.18, 3.722], [5.815, 3.548, 0.697], [7.808, 1.177, 0.728], [10.418, 5.67, 10.581], [9.513, 10.212, 1.56], [8.224, 6.983, 3.424], [0.998, 1.429, 5.753], [2.188, 8.363, 3.425], [11.068, 1.0, 2.28], [3.004, 3.356, 5.465], [5.624, 7.008, 0.231], [1.274, 9.642, 9.055], [7.648, 3.83, 10.045], [10.345, 8.846, 7.047], [7.845, 9.284, 5.069], [7.274, 3.113, 2.831], [5.258, 10.987, 3.728], [7.695, 3.757, 7.193], [0.277, 10.645, 4.668], [8.097, 7.545, 7.89], [10.745, 6.988, 1.997], [8.902, 10.712, 10.001], [2.421, 9.769, 6.371], [4.198, 5.257, 6.774], [2.326, 11.025, 1.044], [10.164, 8.259, 9.41]], "Si": [[4.417, 3.895, 5.99], [4.072, 0.772, 4.129], [9.707, 7.66, 7.968]]}}, "run_times": ["melt and quench on the learned potential PET-MAD-S 1.6, 6 runs (100 to 103 atoms): 5,113 to 9,048 s each on 4 vCPUs (AMD EPYC).", "r²SCAN+rVV10 relaxation in VASP, 6 runs (100 to 103 atoms): 342 to 4,093 s each on 16 vCPUs (AMD EPYC, Intel Xeon).", "r²SCAN response to a field in VASP, 4 runs (100 to 103 atoms): 1,158 to 3,073 s each on 16 vCPUs (AMD EPYC, Intel Xeon).", "r²SCAN+rVV10 force constants in VASP, 4 runs (100 to 103 atoms): 616 to 2,766 s each on 16 vCPUs (AMD EPYC, Intel Xeon).", "r²SCAN+rVV10 elastic constants in VASP, 6 runs (100 to 103 atoms): 1,207 to 3,903 s each on 16 vCPUs (AMD EPYC, Intel Xeon).", "HSE06 levels in VASP, 4 runs (100 to 103 atoms): 375 to 533 s each on 16 vCPUs (AMD EPYC).", "r²SCAN optical spectrum in VASP, 4 runs (100 to 103 atoms): 1,059 to 1,242 s each on 16 vCPUs (AMD EPYC)."]}